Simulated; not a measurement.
{"material": "amorphous SiO₂/largely crystalline HfO₂ with an oxide layer of 75% In and 25% Lu", "family": "dipole layers between amorphous silica and largely crystalline hafnia", "design": {"dopant": "In", "codopant": "Lu", "share": 25}, "added_cations_1e14_per_cm2": {"In": 5.44, "Lu": 1.81}, "method": "Learned potentials made this structure. NEP89 quenched the two films, and PET-MAD relaxed them, and then, with every mass set to 25 u, melted the middle of the stack at 5000 K, held it at 3200 K for 4.5 ps, cooled it to 1400 K in 9 ps and then to 100 K, and relaxed it. r²SCAN at 500 eV (PAW, Γ point, dipole correction) then relaxed it for up to 12 steps, towards 0.12 eV/Å. Atoms tagged 0 stayed where the potentials put them, and those tagged 2 moved as one body. The undoped stacks' and crystalline oxides' values were calculated beforehand in the DFT code, with the same PAW files. A threshold shift is the vacuum step of a blank, which is the same stack with a layer of HfO₂, less this stack's.", "check_against_measurements": "This method missed its check: for six elements, differences between mean shifts were 0.32 V off, where 0.25 was allowed and predicting no change gives 0.44. That supports a large change's direction, and not its size. The other quantities are unchecked. No measured shift was compared for In. No measured shift was compared for Lu.", "limits": "There is no silicon channel, gate metal or fixed charge, and the layer was put at the interface by hand. The potentials have no explicit long-range electrostatics. PET-MAD's energies favour large dipoles more than r²SCAN's do, so it probably exaggerates differences between layers. The slab's free faces can set its gap. The melt's height is fixed by an assumed volume for each oxide, which the added thickness mostly repeats.", "note": "This is one small glass. Its step scatters from glass to glass by 0.6 to 1.2 V, depending on the layer, so only the mean of many is a prediction. A state's shares are as the DFT code divides it among the atoms, and another division would give other shares.", "zero_of_the_shifts": "The blank only adds HfO₂ to HfO₂, which should shift nothing, yet its vacuum step lies 0.26 ± 0.05 V from that of the stack with no layer, for an unknown cause. So the zero of these shifts is unsure by about that much, and those from the blank were mostly more negative than the measured ones. This layer's mean shift is negative from the blank and positive from the stack with no layer, so the calculation doesn't show which way it moves a threshold.", "threshold_shift_of_all_cells_V": {"mean": -0.205, "standard_error": 0.072, "cells": 127, "mean_from_the_stack_with_no_layer": 0.057}, "r2SCAN": {"vacuum_step_hafnia_less_silica_eV": -2.074, "slab_gap_eV": 2.784, "highest_filled_state_shares": {"O": 0.87, "Si": 0.0, "Hf": 0.01, "Lu": 0.06, "In": 0.06}, "lowest_empty_state_shares": {"O": 0.49, "Si": 0.0, "Hf": 0.12, "Lu": 0.0, "In": 0.39}, "threshold_shift_V": 0.075, "largest_force_left_eV_per_angstrom": 0.154, "dopants": {"In": {"effective_coordination_number": 4.38, "oxygen_bond_angstrom": 2.112, "share_of_its_oxygens_on_Si": 0.14, "share_of_its_oxygens_on_Hf": 0.76}, "Lu": {"effective_coordination_number": 5.02, "oxygen_bond_angstrom": 2.185, "share_of_its_oxygens_on_Si": 0.1, "share_of_its_oxygens_on_Hf": 0.7}}, "Si_O_Si_bridges": 45, "oxygens_on_one_Si": 6, "O_O_bonds": 0}, "HSE06_on_that_structure": {"vacuum_step_hafnia_less_silica_eV": -2.217, "slab_gap_eV": 3.748}, "structure_from_the_learned_potentials": {"cell_angstrom": [10.5, 10.5, 29.0], "elements": "O O O O Si O O Si O O O Si O O Si O O Si O O O O O O O O O O Si O Si O Si O O Si O Si O O O O Si O Si O O Si O O Si Si Si O O Si O O O O O Si Si O Si Si O Si Si Si O O O O O O O O O O O Hf Hf O Hf Hf O O O O O O O O O O O O O Hf O Hf O Hf O O O Hf O O O O Hf O O O O O Hf O Hf O Hf Hf Hf Hf Hf Hf Hf Hf O O O Hf Hf O O Hf O O O Hf O Hf Lu O O O In In O In Lu In O O O O O O In O In O", "tags": "10111101010011110011001101001001100010001001010101010111000000010100100111211111222121211122212122222212121112221111221211211111212212222222111211111111111111111111", "positions_angstrom": [[0.829, 1.812, 9.988], [8.316, 8.392, 5.48], [3.214, 3.416, 15.042], [1.369, 0.344, 11.982], [0.108, 1.209, 11.345], [8.722, 4.798, 12.272], [6.318, 6.711, 5.302], [5.688, 2.703, 11.507], [1.421, 1.264, 5.556], [5.391, 4.27, 11.773], [6.534, 1.057, 5.98], [5.37, 5.598, 5.993], [3.795, 10.458, 10.468], [4.717, 5.258, 9.54], [7.831, 10.009, 11.065], [10.014, 2.489, 12.156], [9.181, 1.003, 5.622], [1.27, 0.757, 8.852], [6.479, 0.066, 10.369], [7.338, 2.569, 11.628], [0.269, 9.429, 5.756], [5.67, 9.144, 5.788], [8.943, 7.431, 12.497], [3.008, 7.105, 9.457], [2.613, 5.385, 7.596], [6.92, 6.265, 11.024], [7.86, 4.992, 8.158], [8.038, 2.604, 7.338], [5.421, 5.664, 10.956], [3.978, 0.631, 5.756], [2.709, 4.539, 6.212], [9.319, 6.18, 10.101], [2.918, 6.987, 11.128], [3.137, 3.019, 6.51], [5.168, 0.045, 8.054], [8.206, 8.943, 8.38], [1.421, 9.838, 9.622], [0.126, 0.5, 6.139], [1.202, 4.577, 5.62], [2.591, 0.856, 7.926], [3.349, 0.099, 15.006], [9.595, 8.329, 7.802], [6.825, 8.054, 6.063], [4.472, 6.794, 11.63], [2.78, 1.459, 6.425], [5.166, 2.142, 10.037], [8.992, 4.563, 5.818], [8.488, 6.264, 11.518], [10.44, 6.802, 5.828], [4.833, 1.966, 12.672], [10.389, 5.257, 6.301], [2.332, 9.912, 10.974], [3.793, 6.082, 8.437], [7.361, 9.733, 12.597], [9.159, 3.617, 9.945], [7.038, 9.899, 14.185], [3.939, 5.173, 5.324], [8.042, 10.459, 7.815], [7.034, 8.044, 7.692], [0.086, 0.824, 7.751], [4.993, 6.322, 7.394], [9.786, 8.22, 6.186], [7.77, 4.099, 6.808], [8.188, 8.826, 9.99], [9.235, 4.966, 9.027], [5.106, 0.538, 9.656], [6.305, 4.276, 6.15], [5.329, 0.082, 6.431], [8.769, 3.364, 11.514], [7.97, 1.132, 6.703], [10.423, 5.112, 7.935], [2.475, 8.476, 11.669], [2.202, 7.285, 19.39], [1.964, 2.882, 19.225], [5.842, 7.015, 23.644], [9.86, 3.505, 20.108], [7.333, 3.886, 19.806], [3.525, 6.165, 14.711], [7.382, 10.411, 20.341], [5.367, 6.643, 16.424], [8.604, 1.764, 21.882], [1.884, 8.76, 23.27], [4.471, 0.012, 22.171], [5.912, 8.695, 18.496], [9.718, 3.514, 22.171], [5.734, 5.224, 19.533], [5.883, 5.258, 21.688], [3.007, 4.784, 17.488], [7.301, 6.497, 19.158], [8.293, 1.769, 16.026], [8.284, 7.01, 23.697], [3.032, 0.011, 23.695], [3.356, 5.262, 21.883], [0.539, 1.359, 17.407], [0.591, 7.013, 23.642], [4.466, 3.578, 20.072], [5.842, 3.511, 23.646], [0.634, 8.76, 21.686], [3.032, 3.511, 23.698], [1.884, 5.261, 23.27], [8.283, 0.011, 23.695], [7.136, 8.76, 23.272], [4.265, 0.029, 19.993], [1.885, 1.759, 23.271], [0.236, 5.269, 18.212], [0.633, 5.262, 21.684], [10.126, 10.452, 20.066], [2.188, 10.322, 16.688], [2.084, 9.906, 18.746], [3.355, 1.763, 21.882], [8.606, 8.761, 21.882], [8.604, 5.262, 21.88], [4.526, 1.74, 14.587], [8.703, 1.657, 18.562], [0.588, 4.036, 15.283], [5.74, 3.208, 15.57], [8.283, 3.513, 23.698], [5.882, 1.753, 21.689], [7.61, 8.632, 19.638], [0.632, 1.752, 21.686], [4.471, 4.847, 16.113], [8.472, 9.208, 17.894], [7.135, 1.76, 23.273], [9.298, 0.269, 16.751], [3.877, 1.836, 19.148], [3.891, 8.628, 19.044], [0.169, 1.784, 19.424], [8.943, 5.173, 19.234], [4.47, 3.512, 22.175], [7.223, 1.784, 19.932], [3.032, 7.011, 23.696], [5.883, 8.759, 21.688], [3.472, 8.736, 17.026], [9.721, 0.012, 22.169], [7.135, 5.261, 23.273], [3.355, 8.761, 21.881], [0.592, 3.513, 23.64], [4.47, 7.013, 22.172], [5.842, 0.012, 23.644], [0.591, 0.012, 23.642], [9.534, 7.227, 19.992], [7.115, 2.973, 17.057], [4.599, 6.88, 20.017], [9.721, 7.012, 22.169], [1.834, 5.243, 13.851], [8.51, 9.766, 14.939], [0.617, 6.718, 14.734], [2.014, 5.88, 11.839], [7.002, 7.812, 16.773], [0.624, 8.62, 19.558], [5.686, 4.455, 17.732], [9.975, 5.483, 16.155], [1.793, 3.169, 16.749], [2.005, 5.204, 19.354], [6.204, 0.674, 14.623], [8.621, 6.99, 15.878], [9.254, 0.326, 11.092], [3.305, 1.556, 17.259], [5.9, 1.831, 18.435], [0.418, 9.709, 16.006], [4.251, 8.015, 15.22], [8.436, 4.48, 17.37], [9.634, 8.045, 14.346], [6.214, 8.613, 14.824]]}, "structure_after_r2SCAN": {"cell_angstrom": [10.5, 10.5, 29.0], "elements": "O O O O Si O O Si O O O Si O O Si O O Si O O O O O O O O O O Si O Si O Si O O Si O Si O O O O Si O Si O O Si O O Si Si Si O O Si O O O O O Si Si O Si Si O Si Si Si O O O O O O O O O O O Hf Hf O Hf Hf O O O O O O O O O O O O O Hf O Hf O Hf O O O Hf O O O O Hf O O O O O Hf O Hf O Hf Hf Hf Hf Hf Hf Hf Hf O O O Hf Hf O O Hf O O O Hf O Hf Lu O O O In In O In Lu In O O O O O O In O In O", "tags": "10111101010011110011001101001001100010001001010101010111000000010100100111211111222121211122212122222212121112221111221211211111212212222222111211111111111111111111", "positions_angstrom": [[0.918, 1.836, 9.995], [8.316, 8.392, 5.48], [3.497, 2.863, 14.515], [1.39, 0.327, 11.973], [0.149, 1.204, 11.308], [8.785, 4.76, 12.268], [6.318, 6.711, 5.302], [5.733, 2.624, 11.374], [1.421, 1.264, 5.556], [5.25, 4.138, 11.765], [6.534, 1.057, 5.98], [5.37, 5.598, 5.993], [3.804, 10.428, 10.442], [4.661, 5.242, 9.568], [7.878, 10.07, 10.956], [10.036, 2.464, 12.13], [9.181, 1.003, 5.622], [1.27, 0.757, 8.852], [6.513, 0.118, 10.29], [7.37, 2.615, 11.49], [0.269, 9.429, 5.756], [5.67, 9.144, 5.788], [8.954, 7.416, 12.421], [3.13, 7.242, 9.368], [2.613, 5.385, 7.596], [6.885, 6.118, 11.1], [7.86, 4.992, 8.158], [8.038, 2.604, 7.338], [5.372, 5.575, 10.993], [3.978, 0.631, 5.756], [2.709, 4.539, 6.212], [9.271, 6.179, 10.084], [2.939, 6.995, 10.995], [3.137, 3.019, 6.51], [5.168, 0.045, 8.054], [8.206, 8.943, 8.38], [1.406, 9.834, 9.617], [0.126, 0.5, 6.139], [1.202, 4.577, 5.62], [2.591, 0.856, 7.926], [3.655, -0.628, 14.278], [9.595, 8.329, 7.802], [6.825, 8.054, 6.063], [4.462, 6.776, 11.653], [2.78, 1.459, 6.425], [5.16, 2.162, 9.894], [8.992, 4.563, 5.818], [8.477, 6.215, 11.508], [10.44, 6.802, 5.828], [5.078, 1.577, 12.407], [10.389, 5.257, 6.301], [2.342, 9.888, 10.952], [3.793, 6.082, 8.437], [7.463, 9.85, 12.482], [9.242, 3.609, 9.917], [7.246, 9.576, 14.037], [3.939, 5.173, 5.324], [8.042, 10.459, 7.815], [7.034, 8.044, 7.692], [0.086, 0.824, 7.751], [4.993, 6.322, 7.394], [9.786, 8.22, 6.186], [7.77, 4.099, 6.808], [8.18, 8.81, 9.979], [9.235, 4.966, 9.027], [5.104, 0.539, 9.618], [6.305, 4.276, 6.15], [5.329, 0.082, 6.431], [8.819, 3.349, 11.464], [7.97, 1.132, 6.703], [10.423, 5.112, 7.935], [2.455, 8.429, 11.626], [2.633, 6.697, 18.626], [2.501, 2.119, 18.531], [6.377, 6.322, 22.894], [10.387, 2.822, 19.373], [7.826, 3.213, 19.124], [3.764, 5.58, 14.145], [7.868, 9.769, 19.672], [5.689, 6.087, 15.713], [9.14, 1.07, 21.132], [2.42, 8.067, 22.52], [5.006, -0.681, 21.421], [6.366, 8.079, 17.82], [10.254, 2.82, 21.421], [6.211, 4.553, 18.79], [6.418, 4.565, 20.938], [3.454, 4.176, 16.957], [7.767, 5.82, 18.429], [8.907, 1.282, 15.323], [8.819, 6.316, 22.946], [3.567, -0.682, 22.945], [3.891, 4.569, 21.133], [1.055, 0.719, 16.694], [1.126, 6.32, 22.892], [5.028, 2.832, 19.338], [6.377, 2.818, 22.896], [1.169, 8.066, 20.935], [3.568, 2.818, 22.948], [2.419, 4.568, 22.52], [8.818, -0.682, 22.944], [7.672, 8.067, 22.522], [4.759, -0.621, 19.238], [2.42, 1.066, 22.52], [0.703, 4.399, 17.415], [1.168, 4.569, 20.934], [10.63, 9.773, 19.363], [2.567, 9.708, 16.004], [2.522, 9.349, 18.064], [3.89, 1.07, 21.132], [9.142, 8.068, 21.131], [9.139, 4.569, 21.13], [4.696, 1.178, 14.265], [9.26, 0.95, 17.913], [0.912, 3.372, 14.594], [6.078, 2.818, 14.727], [8.818, 2.82, 22.948], [6.418, 1.06, 20.938], [8.055, 7.979, 18.975], [1.167, 1.059, 20.936], [4.818, 4.322, 15.472], [9.043, 8.58, 17.381], [7.67, 1.066, 22.522], [9.715, -0.246, 16.213], [4.366, 1.171, 18.365], [4.323, 7.989, 18.32], [0.728, 1.092, 18.761], [9.385, 4.442, 18.453], [5.005, 2.819, 21.424], [7.699, 1.124, 19.151], [3.568, 6.318, 22.946], [6.418, 8.066, 20.938], [3.861, 8.14, 16.346], [10.256, -0.681, 21.419], [7.67, 4.568, 22.522], [3.89, 8.068, 21.131], [1.127, 2.82, 22.89], [5.006, 6.32, 21.422], [6.378, -0.681, 22.894], [1.126, -0.682, 22.892], [10.089, 6.438, 19.265], [7.395, 2.285, 16.113], [5.052, 6.202, 19.267], [10.256, 6.319, 21.419], [2.122, 4.654, 13.244], [8.682, 9.217, 14.727], [0.909, 6.075, 14.172], [2.057, 5.753, 11.421], [7.33, 7.209, 16.117], [1.016, 7.97, 18.766], [6.122, 3.795, 17.0], [10.177, 4.76, 15.359], [2.086, 2.675, 16.167], [2.371, 4.642, 18.705], [6.457, 0.269, 14.8], [9.031, 6.437, 15.417], [9.306, 0.37, 10.92], [3.786, 0.953, 16.419], [6.405, 1.162, 17.623], [0.765, 9.049, 15.332], [4.514, 7.459, 14.446], [8.768, 3.762, 16.625], [10.123, 7.661, 14.08], [6.426, 8.197, 14.315]]}, "run_times": ["melt and quench of 2 cells with the learned potential PET-MAD, 64 runs (164 atoms): 2,206 to 5,253 s each on 4 vCPUs (AMD EPYC, Intel Xeon).", "r²SCAN relaxation, 128 runs (164 atoms): 121 to 874 s each on 16 vCPUs (AMD EPYC, Intel Xeon).", "HSE06 single point, 4 runs (164 atoms): 380 to 559 s each on 16 vCPUs (AMD EPYC)."]}